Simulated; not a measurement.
{"material": "amorphous Al₀.₇Nb₀.₃O₁.₈ on monolayer WS₂", "family": "amorphous insulators on monolayer channels", "design": {"channel": "WS2", "host": "Al", "guest": "Nb", "share": 0.3, "nitrogen": 0}, "what": "one periodic stack of amorphous Al₀.₇Nb₀.₃O₁.₈ and monolayer WS₂, with two interfaces", "formula": "Al31Nb13W12H8O83S24", "method": "A stack is periodic, with one perfect trigonal prismatic sheet of 12 formula units between the two faces of a film of the insulator. The film was melted and quenched alone by the learned potential PET-MAD, with every mass set to 25 u, and four hydrogens on each face, which extra anions balance (two H₂O in an oxide). Restraints kept it within 21 Å, the anions apart, and each hydrogen on an anion near its face. That potential, with D3's dispersion, laid the sheet on the film and set the stack's height. Then r²SCAN+rVV10 relaxed its atoms for up to about eight steps at Γ, and r²SCAN at one other k-point lined up the sheet and the film's middle by the potentials at their atoms. The insulator's edges are medians over 6 cells of the glass alone, which PET-MAD quenched and r²SCAN relaxed. They are from PBE0 with 1/ε∞ of exact exchange, in one snapshot of PET-MAD's zero-point and 300 K vibrations. The sheet is cut from the 2H crystal, as r²SCAN+rVV10 relaxes that. Its edges are the free sheet's in HSE06, each moved as spin–orbit coupling moves r²SCAN's. The code is our DFT code, but for the crystal, the spin–orbit shifts and the glass's ε∞, which are VASP's.", "check_against_measurements": {"summary": "This method failed its check, against 20 barriers for holes by photoemission on MoS₂ and WS₂ of one or more layers. A change of insulator was 1.31 eV off (root mean square), where 0.5 was allowed and predicting no change gives 1.28. The values were 1.0 eV off, and the worst, one each of TiO₂ and ZnO, 2.5 eV. Three changes of channel on silica were 0.95 eV off, against 0.57. Six conduction edges by internal photoemission were from 0.4 eV too low to 1.4 eV too high. These figures are from before hydrogen was tethered to the anions in the melt. The channel's gap, which the barrier for electrons subtracts, is unchecked, as are the density, the permittivity and the bonds.", "properties": {}}, "caveats": ["The barriers rest on the dipoles of the film's faces, which the potential and the assumed amount of hydrogen set, and the standard errors leave that out. The potential feels no long-range field, and nothing keeps a film unpolarised. So a stack's barriers are for the film's middle, between faces whose own can differ by 2 eV. An insulator that is grown on a sheet may meet it quite differently, and its screening of the sheet's gap isn't included.", "A stack has a gap if r²SCAN gives it over 0.3 eV at its one k-point. The others are averaged in, and the mean is unsound if they are the majority.", "By our own rule, a cell is partly crystallised if its cations' strongest Bragg peak is over half a perfect crystal's. Glassy ones have 0.15 to 0.4 of it, and some lie between.", "The hybrid's gaps of these glasses can miss those of real films by about 2 eV either way. Silica's is 9.9 eV against a measured 8.9 (Afanas'ev and Stesmans, 2000).", "The quick quench leaves defects in some films, such as molecules of water, or silicon with under four anions."], "against_photoemission": "This very pair wasn't compared. In the check's Al₂O₃ on monolayer WS₂, the barrier for holes is 0.32 eV above one group's measured value. This design may miss by another amount.", "this_stack": {"electron_barrier_ev": 1.35, "hole_barrier_ev": 2.547, "r2scan_gap_at_one_k_point_ev": 2.037}, "mean_of_all_stacks": {"electron_barrier_ev": 0.764, "hole_barrier_ev": 3.139, "percent_with_a_gap": 100.0}, "partly_crystallised": false, "strongest_bragg_peak_of_the_cations": 0.17, "closest_pair_across_without_hydrogen": {"atoms": "S–O", "angstrom": 2.95}, "hydrogens_on_no_anion": 0, "quench_ps": 14.4, "structure_from_learned_potential": {"lattice_angstrom": [[10.97, 0.0, 0.0], [-5.485, 9.5, 0.0], [0.0, 0.0, 25.568]], "sites_fractional": [["W", 0.1736, 0.6707, 0.0575], ["S", 0.8385, 0.3353, 0.9971], ["S", 0.8413, 0.3377, 0.1196], ["W", 0.3401, 0.0022, 0.0589], ["S", 0.0058, 0.6696, 0.9971], ["S", 0.0073, 0.6695, 0.119], ["W", 0.1728, 0.1692, 0.058], ["S", 0.8374, 0.8344, 0.9986], ["S", 0.8397, 0.8354, 0.1197], ["W", 0.3413, 0.5023, 0.0574], ["S", 0.0047, 0.1672, 0.9971], ["S", 0.0068, 0.1701, 0.1193], ["W", 0.5047, 0.8348, 0.059], ["S", 0.1725, 0.5023, 0.9966], ["S", 0.1741, 0.5026, 0.1167], ["W", 0.5062, 0.3353, 0.0586], ["S", 0.1741, 0.0021, 0.9978], ["S", 0.1722, 0.003, 0.1192], ["W", 0.6717, 0.6677, 0.059], ["S", 0.3399, 0.3345, 0.9968], ["S", 0.3389, 0.3357, 0.1191], ["W", 0.8395, 0.0023, 0.0591], ["S", 0.5078, 0.6704, 0.9972], ["S", 0.505, 0.6679, 0.1197], ["W", 0.6727, 0.1704, 0.0592], ["S", 0.3407, 0.8371, 0.9971], ["S", 0.3377, 0.8348, 0.1199], ["W", 0.8393, 0.5022, 0.0582], ["S", 0.5062, 0.1687, 0.9977], ["S", 0.5055, 0.1692, 0.1203], ["W", 0.0062, 0.8355, 0.0585], ["S", 0.6723, 0.5022, 0.9974], ["S", 0.6734, 0.502, 0.1199], ["W", 0.0047, 0.3345, 0.0577], ["S", 0.6717, 0.0028, 0.9993], ["S", 0.6725, 0.0026, 0.12], ["O", 0.2308, 0.9188, 0.23], ["O", 0.0228, 0.2714, 0.6099], ["O", 0.7956, 0.783, 0.7134], ["Al", 0.4562, 0.3658, 0.6582], ["O", 0.0223, 0.8503, 0.8024], ["Al", 0.7634, 0.1305, 0.7474], ["O", 0.7962, 0.9667, 0.5249], ["O", 0.7856, 0.7715, 0.3421], ["O", 0.8199, 0.8142, 0.2517], ["Al", 0.6979, 0.4899, 0.8573], ["O", 0.1316, 0.4059, 0.4746], ["O", 0.9971, 0.9612, 0.9014], ["O", 0.1064, 0.5387, 0.2262], ["O", 0.9681, 0.728, 0.6279], ["O", 0.2362, 0.3472, 0.785], ["O", 0.5045, 0.4226, 0.8463], ["Al", 0.4828, 0.3647, 0.4302], ["O", 0.5791, 0.6822, 0.5198], ["Al", 0.1762, 0.6629, 0.5598], ["Al", 0.7673, 0.7991, 0.5027], ["Al", 0.4523, 0.984, 0.37], ["Al", 0.8986, 0.1067, 0.6379], ["Al", 0.4959, 0.1569, 0.7171], ["O", 0.9532, 0.5406, 0.4596], ["Al", 0.2659, 0.8406, 0.4772], ["O", 0.583, 0.6765, 0.7866], ["O", 0.3096, 0.0824, 0.714], ["Nb", 0.3903, 0.313, 0.7941], ["O", 0.0535, 0.6223, 0.7101], ["O", 0.8302, 0.7096, 0.4551], ["Nb", 0.9858, 0.5517, 0.2728], ["Al", 0.8985, 0.9329, 0.3082], ["O", 0.5277, 0.2602, 0.6609], ["O", 0.9853, 0.0122, 0.6294], ["O", 0.5757, 0.2239, 0.5616], ["Al", 0.7239, 0.7104, 0.4042], ["O", 0.2941, 0.4996, 0.5741], ["O", 0.3447, 0.9873, 0.5248], ["O", 0.8754, 0.5875, 0.3425], ["O", 0.7064, 0.8458, 0.4372], ["O", 0.8268, 0.9511, 0.8003], ["Nb", 0.0009, 0.8067, 0.8709], ["O", 0.6127, 0.5021, 0.2869], ["O", 0.2789, 0.786, 0.6057], ["Al", 0.0048, 0.8836, 0.5964], ["O", 0.6167, 0.9271, 0.742], ["O", 0.8504, 0.1565, 0.4269], ["O", 0.1815, 0.4491, 0.6867], ["O", 0.1442, 0.5466, 0.3634], ["O", 0.4534, 0.8228, 0.843], ["O", 0.4298, 0.8199, 0.3505], ["Al", 0.1864, 0.9882, 0.769], ["O", 0.4356, 0.4146, 0.4917], ["Al", 0.5059, 0.1017, 0.4923], ["O", 0.3361, 0.023, 0.3351], ["O", 0.547, 0.2716, 0.4673], ["O", 0.4181, 0.9769, 0.4369], ["Nb", 0.391, 0.5741, 0.5096], ["Al", 0.4948, 0.4496, 0.336], ["O", 0.2623, 0.8736, 0.7803], ["O", 0.0738, 0.0216, 0.7265], ["O", 0.268, 0.2729, 0.6489], ["O", 0.7312, 0.9627, 0.8864], ["O", 0.3637, 0.7609, 0.7017], ["O", 0.5229, 0.4478, 0.5977], ["O", 0.0356, 0.5236, 0.5919], ["Al", 0.7751, 0.6476, 0.2895], ["O", 0.0674, 0.9694, 0.3111], ["Nb", 0.8199, 0.2067, 0.3452], ["Nb", 0.9203, 0.5617, 0.6578], ["O", 0.1908, 0.9918, 0.6124], ["O", 0.7674, 0.52, 0.5337], ["Al", 0.1995, 0.3833, 0.6265], ["O", 0.1178, 0.7255, 0.3082], ["Al", 0.3249, 0.9622, 0.5926], ["Al", 0.1759, 0.0865, 0.6674], ["Nb", 0.5825, 0.3904, 0.5397], ["Al", 0.6389, 0.1939, 0.6338], ["O", 0.2663, 0.1308, 0.8167], ["Al", 0.2257, 0.7232, 0.7408], ["Nb", 0.0189, 0.6112, 0.3884], ["O", 0.3042, 0.7006, 0.5069], ["O", 0.6893, 0.3363, 0.8742], ["Nb", 0.6212, 0.862, 0.8049], ["Nb", 0.9541, 0.3529, 0.4609], ["O", 0.3898, 0.53, 0.324], ["Al", 0.6038, 0.1921, 0.8349], ["O", 0.589, 0.533, 0.3978], ["Al", 0.1811, 0.9118, 0.2947], ["O", 0.4768, 0.0182, 0.6316], ["O", 0.5617, 0.8342, 0.6032], ["O", 0.8731, 0.6014, 0.2403], ["O", 0.5259, 0.2362, 0.78], ["O", 0.4391, 0.0565, 0.8662], ["O", 0.8782, 0.3469, 0.2915], ["O", 0.6565, 0.1622, 0.7048], ["Al", 0.3284, 0.8739, 0.845], ["Al", 0.4371, 0.8359, 0.6438], ["O", 0.3923, 0.6042, 0.4322], ["O", 0.1886, 0.588, 0.7875], ["Al", 0.7397, 0.0066, 0.4643], ["Nb", 0.1233, 0.4164, 0.7555], ["Al", 0.8942, 0.9553, 0.738], ["Nb", 0.342, 0.6308, 0.3669], ["O", 0.629, 0.1129, 0.3539], ["O", 0.7517, 0.5303, 0.6868], ["O", 0.8672, 0.0832, 0.7046], ["O", 0.6174, 0.0298, 0.5034], ["O", 0.4831, 0.4365, 0.7239], ["O", 0.6925, 0.109, 0.8131], ["O", 0.8674, 0.0751, 0.3207], ["O", 0.7585, 0.1203, 0.6062], ["Nb", 0.6796, 0.6084, 0.7415], ["Al", 0.9151, 0.3382, 0.587], ["O", 0.9019, 0.3787, 0.3884], ["Al", 0.9218, 0.6667, 0.5038], ["O", 0.9325, 0.3012, 0.7614], ["O", 0.7574, 0.5574, 0.7932], ["O", 0.9038, 0.8041, 0.5415], ["O", 0.8579, 0.2997, 0.5225], ["O", 0.4045, 0.2894, 0.3706], ["O", 0.8061, 0.3613, 0.6312], ["O", 0.1535, 0.778, 0.4187], ["O", 0.1052, 0.7489, 0.521], ["O", 0.1734, 0.815, 0.8841], ["Al", 0.6632, 0.9736, 0.5637], ["O", 0.8313, 0.6443, 0.8885], ["H", 0.1505, 0.5335, 0.1939], ["H", 0.3445, 0.1143, 0.3465], ["H", 0.8626, 0.8292, 0.2176], ["H", 0.2712, 0.0075, 0.2123], ["H", 0.6736, 0.9555, 0.9164], ["H", 0.3792, 0.0972, 0.8714], ["H", 0.7564, 0.0535, 0.8695], ["H", 0.9202, 0.9772, 0.8916]]}, "structure_after_r2scan": {"lattice_angstrom": [[10.97, 0.0, 0.0], [-5.485, 9.5, 0.0], [0.0, 0.0, 25.568]], "sites_fractional": [["W", 0.1704, 0.6747, 0.057], ["S", 0.8352, 0.3394, 0.9963], ["S", 0.838, 0.3415, 0.1196], ["W", 0.3373, 0.0064, 0.0585], ["S", 0.0028, 0.6736, 0.9961], ["S", 0.0042, 0.6737, 0.1189], ["W", 0.1698, 0.1736, 0.0573], ["S", 0.8342, 0.8384, 0.9976], ["S", 0.8372, 0.8396, 0.1196], ["W", 0.3381, 0.5065, 0.0569], ["S", 0.0017, 0.1719, 0.996], ["S", 0.004, 0.174, 0.1192], ["W", 0.5022, 0.8389, 0.0587], ["S", 0.1698, 0.5064, 0.9958], ["S", 0.171, 0.5064, 0.1166], ["W", 0.5029, 0.3395, 0.0582], ["S", 0.172, 0.0067, 0.9968], ["S", 0.1695, 0.0077, 0.1189], ["W", 0.6691, 0.6724, 0.0586], ["S", 0.3374, 0.3394, 0.9958], ["S", 0.3359, 0.3398, 0.119], ["W", 0.8369, 0.0066, 0.0585], ["S", 0.5048, 0.6744, 0.9964], ["S", 0.502, 0.6716, 0.1197], ["W", 0.6699, 0.1747, 0.0588], ["S", 0.3384, 0.8413, 0.9964], ["S", 0.3354, 0.8386, 0.1197], ["W", 0.8367, 0.5068, 0.0577], ["S", 0.5035, 0.1733, 0.997], ["S", 0.5028, 0.1736, 0.1201], ["W", 0.0034, 0.84, 0.0578], ["S", 0.6688, 0.5061, 0.9968], ["S", 0.6702, 0.5058, 0.1197], ["W", 0.0018, 0.3387, 0.0572], ["S", 0.6688, 0.0074, 0.9985], ["S", 0.6696, 0.0066, 0.1199], ["O", 0.2257, 0.9214, 0.2317], ["O", 0.0232, 0.2707, 0.6098], ["O", 0.7958, 0.781, 0.713], ["Al", 0.4569, 0.3643, 0.6582], ["O", 0.0196, 0.85, 0.802], ["Al", 0.7639, 0.1285, 0.7473], ["O", 0.794, 0.9631, 0.526], ["O", 0.787, 0.7695, 0.3429], ["O", 0.8333, 0.8137, 0.2533], ["Al", 0.6974, 0.4871, 0.8558], ["O", 0.1398, 0.4095, 0.477], ["O", 0.9959, 0.9615, 0.9006], ["O", 0.1232, 0.5456, 0.2286], ["O", 0.9709, 0.7283, 0.6277], ["O", 0.2341, 0.3447, 0.7844], ["O", 0.5034, 0.4196, 0.8463], ["Al", 0.4823, 0.3623, 0.4292], ["O", 0.5748, 0.6774, 0.5186], ["Al", 0.1753, 0.6627, 0.56], ["Al", 0.7647, 0.7955, 0.5033], ["Al", 0.457, 0.9858, 0.3702], ["Al", 0.8992, 0.1053, 0.6372], ["Al", 0.4974, 0.1587, 0.7178], ["O", 0.9558, 0.5386, 0.4613], ["Al", 0.2674, 0.8408, 0.4774], ["O", 0.5876, 0.676, 0.788], ["O", 0.3115, 0.0875, 0.7148], ["Nb", 0.3883, 0.31, 0.7941], ["O", 0.0502, 0.6191, 0.7102], ["O", 0.8284, 0.7047, 0.4557], ["Nb", 0.9984, 0.5537, 0.2744], ["Al", 0.9017, 0.9316, 0.3105], ["O", 0.5273, 0.2576, 0.6605], ["O", 0.9869, 0.0123, 0.6284], ["O", 0.5744, 0.2229, 0.5605], ["Al", 0.7237, 0.7086, 0.4048], ["O", 0.2944, 0.4976, 0.5741], ["O", 0.3456, 0.9871, 0.5247], ["O", 0.8776, 0.5865, 0.3441], ["O", 0.7094, 0.8457, 0.4378], ["O", 0.8267, 0.9563, 0.7987], ["Nb", 0.9996, 0.8063, 0.8705], ["O", 0.6191, 0.5026, 0.2869], ["O", 0.2805, 0.7856, 0.6053], ["Al", 0.0059, 0.8827, 0.5962], ["O", 0.6142, 0.9226, 0.7401], ["O", 0.8555, 0.1561, 0.4283], ["O", 0.1804, 0.4472, 0.687], ["O", 0.1454, 0.5485, 0.3589], ["O", 0.4492, 0.8193, 0.8401], ["O", 0.4343, 0.8223, 0.3498], ["Al", 0.1845, 0.9876, 0.7689], ["O", 0.4334, 0.4108, 0.4906], ["Al", 0.5075, 0.1021, 0.4926], ["O", 0.3418, 0.0259, 0.3356], ["O", 0.5475, 0.2703, 0.4664], ["O", 0.4202, 0.9762, 0.437], ["Nb", 0.3853, 0.5694, 0.5088], ["Al", 0.4986, 0.4503, 0.3352], ["O", 0.2606, 0.8734, 0.7795], ["O", 0.0725, 0.0186, 0.7254], ["O", 0.2684, 0.272, 0.6484], ["O", 0.7221, 0.9539, 0.8853], ["O", 0.3598, 0.7581, 0.7015], ["O", 0.5213, 0.4445, 0.5971], ["O", 0.0357, 0.5225, 0.5915], ["Al", 0.7829, 0.6458, 0.2908], ["O", 0.0714, 0.973, 0.3163], ["Nb", 0.8254, 0.2076, 0.3464], ["Nb", 0.918, 0.5604, 0.6576], ["O", 0.1924, 0.9905, 0.6128], ["O", 0.7674, 0.5174, 0.5347], ["Al", 0.1995, 0.3823, 0.6268], ["O", 0.119, 0.73, 0.3096], ["Al", 0.3261, 0.9615, 0.5924], ["Al", 0.1765, 0.0864, 0.6672], ["Nb", 0.5811, 0.3893, 0.5387], ["Al", 0.6392, 0.1921, 0.6342], ["O", 0.2642, 0.1287, 0.8168], ["Al", 0.2223, 0.7205, 0.7409], ["Nb", 0.0205, 0.6088, 0.3895], ["O", 0.3034, 0.6994, 0.5071], ["O", 0.6905, 0.3345, 0.8737], ["Nb", 0.6197, 0.8618, 0.8035], ["Nb", 0.9601, 0.3517, 0.4625], ["O", 0.3953, 0.5328, 0.3228], ["Al", 0.6029, 0.1895, 0.8351], ["O", 0.5886, 0.5318, 0.3978], ["Al", 0.1834, 0.9159, 0.2971], ["O", 0.479, 0.0164, 0.6304], ["O", 0.562, 0.8306, 0.6041], ["O", 0.8807, 0.5959, 0.242], ["O", 0.5263, 0.2351, 0.7807], ["O", 0.4412, 0.0527, 0.8672], ["O", 0.8864, 0.3481, 0.2934], ["O", 0.6561, 0.1609, 0.7051], ["Al", 0.3259, 0.8724, 0.8441], ["Al", 0.4373, 0.8341, 0.6443], ["O", 0.3879, 0.6036, 0.4307], ["O", 0.1851, 0.5857, 0.7876], ["Al", 0.7414, 0.006, 0.4652], ["Nb", 0.1214, 0.4143, 0.7558], ["Al", 0.893, 0.9531, 0.7372], ["Nb", 0.3441, 0.6322, 0.3646], ["O", 0.6345, 0.1173, 0.3556], ["O", 0.749, 0.5297, 0.6852], ["O", 0.8655, 0.0807, 0.7035], ["O", 0.6184, 0.0293, 0.5039], ["O", 0.4823, 0.433, 0.724], ["O", 0.6877, 0.1035, 0.8122], ["O", 0.8681, 0.0735, 0.3219], ["O", 0.7587, 0.1194, 0.606], ["Nb", 0.6786, 0.6066, 0.7415], ["Al", 0.9154, 0.3376, 0.5873], ["O", 0.9111, 0.3801, 0.3904], ["Al", 0.9215, 0.6647, 0.5048], ["O", 0.9308, 0.2973, 0.7613], ["O", 0.7566, 0.5501, 0.7913], ["O", 0.9021, 0.8019, 0.5419], ["O", 0.8592, 0.2974, 0.5227], ["O", 0.4061, 0.2888, 0.3692], ["O", 0.8056, 0.3596, 0.6312], ["O", 0.1555, 0.7751, 0.4197], ["O", 0.1056, 0.7505, 0.5217], ["O", 0.1716, 0.8138, 0.8832], ["Al", 0.6611, 0.9707, 0.5644], ["O", 0.8289, 0.6438, 0.8862], ["H", 0.1555, 0.5325, 0.1946], ["H", 0.3521, 0.1187, 0.3466], ["H", 0.8769, 0.8303, 0.2194], ["H", 0.2746, 0.0103, 0.2142], ["H", 0.6565, 0.9431, 0.9128], ["H", 0.3868, 0.0931, 0.8807], ["H", 0.7514, 0.0466, 0.8696], ["H", 0.9193, 0.9772, 0.89]]}, "definitions": "The barrier for holes is the channel's valence edge less the insulator's, and that for electrons is the insulator's conduction edge less the channel's. By our own rule, the glass's valence edge passes over one filled level for every 20 anions, which in oxides usually puts it 0.2 to 0.7 eV under the highest, and with nitrogen can put it further. Its conduction edge passes over up to as many empty levels that are spread over fewer than ten atoms.", "run_times": ["r²SCAN and HSE06 on the channel in our DFT code, 2 runs (3 to 12 atoms): 22 to 28 s each on 16 vCPUs (AMD EPYC, Intel Xeon).", "melt, quench and vibrations of the glass with PET-MAD, 6 runs (112 atoms): 2,189 to 4,916 s each on 4 vCPUs (AMD EPYC).", "r²SCAN relaxation of the glass in our DFT code, 6 runs (112 atoms): 214 to 673 s each on 16 vCPUs (AMD EPYC, Intel Xeon).", "levels of the glass in our DFT code, once with HSE06 and twice with dielectric-dependent PBE0, 6 runs (112 atoms): 176 to 560 s each on 16 vCPUs (AMD EPYC, Intel Xeon).", "melt and quench of the film with PET-MAD, 16 runs (135 atoms): 810 to 2,739 s each on 4 vCPUs (AMD EPYC, Intel Xeon).", "relaxation of the sheet on the film with PET-MAD and D3, 16 runs (171 atoms): 274 to 690 s each on 4 vCPUs (AMD EPYC, Intel Xeon).", "r²SCAN+rVV10 relaxation of the stack in our DFT code, 16 runs (171 atoms): 51 to 318 s each on 16 vCPUs (AMD EPYC, Intel Xeon)."]}